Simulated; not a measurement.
{"formula": "AgMgPO4", "space_group": "I-4", "property": "electric field gradients and quadrupole couplings", "method": {"name": "r²SCAN", "program": "dft", "known_error": "In our tests on 74 crystals, 83 quadrupole couplings of various elements lay typically 10% from the measured ones, and within 25% four times in five, though small ones can be far off."}, "notes": ["The gradients are for atoms at rest. Vzz is the tensor's principal value of largest size. A coupling is the size of eQVzz/h, for the isotope's tabulated quadrupole moment Q (Stone, IAEA, INDC(NDS)-0833, 2021).", "The remaining notes are on the crystal's structure and ground state.", "r²SCAN puts Cu's and Ag's filled d levels too high, so such a compound's gap is typically 0.8 to 1.5 eV too narrow, and can close."], "caution": "The crystal's structure or ground state is in some doubt; see the notes after the results.", "structure": {"cell": {"a": 5.133, "c": 7.637}, "sites": [["Ag", "2a", 0, 0, 0], ["Mg", "2b", 0, 0, 0.5], ["P", "2c", 0, 0.5, 0.25], ["O", "8g", 0.133, 0.2917, 0.3646]], "relaxed_in": "r²SCAN", "starting_structure": "a calculated one from the Alexandria database"}, "values": {"sites": {"Ag": {"Vzz_1e21_V_per_m2": 5.8, "asymmetry": 0.0}, "Mg": {"Vzz_1e21_V_per_m2": 0.59, "asymmetry": 0.0, "Vzz_axis": "along c", "isotope": "25Mg", "quadrupole_coupling_size_MHz": 2.83, "highest_NQR_line_MHz": 0.848}, "P": {"Vzz_1e21_V_per_m2": -0.22, "asymmetry": 0.0}, "O": {"Vzz_1e21_V_per_m2": 8.29, "asymmetry": 0.43, "isotope": "17O", "quadrupole_coupling_size_MHz": 5.13, "highest_NQR_line_MHz": 1.49}}}, "ground_state": {"method": "r²SCAN", "program": "dft", "energy_above_hull_meV_per_atom": 38, "magnetic_order": "none"}, "notes_on_the_results": {"notes": ["The remaining notes are on the crystal's structure and ground state.", "The crystal lies 38 meV per atom above another structure of this formula, one built by analogy with a form of AgCoPO₄, in space group P-1."]}, "run_times": {"this_property": ["r²SCAN single point with electric field gradients (7 atoms, 400 k-points): 9 s on 4 vCPUs (AMD EPYC)."]}}